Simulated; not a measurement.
{"material": "Fm-3m NdSe(100) on Pnma FeB(110)", "family": "joints between two conductors", "design": {"substrate": "FeB", "film": "NdSe", "fit": 1}, "method": "One abrupt interface between two stoichiometric slabs in vacuum, at 0 K, with the film strained to the substrate. Indices are on the axes of each space group's standard setting. Each crystal was relaxed beforehand in r²SCAN+rVV10 in VASP. The learned potential PET-MAD ranked its faces and endings, and with D3 chose the arrangement, and but for magnetic metals and some other magnets set the film's thinning and inner displacements and each slab's far face, which DFT holds as they are. r²SCAN+rVV10 in our DFT code (PAW, 480 eV, dipole correction) relaxed up to 6 Å on each side of the interface, and the same atoms of each slab alone, for up to three pairs of endings. The values are those of the pair with the highest work of separation less the cost of its two cuts, which is the potential's less what the bare slabs gain in DFT.", "check_against_measurements": {"summary": "The works were compared with published values for 30 pairs. The 6 pairs of solid elements, whose values rest on estimated surface energies, were 0.27 J/m² off (root mean square), but the 24 of a metal on a carbide, nitride or boride, mostly measured as liquid drops and then raised by 28% (the median by which the solid metals' calculated surface energies exceed their liquids' measured surface tensions), were 1.3 J/m² too high on average, and their differences hardly beat predicting none (1.15 against 1.26 J/m²). The work functions of 41 faces, nearly all of elements, were 0.31 eV off, and 0.11 eV too low on average. Works between other compounds, and the distance, are unchecked. About a fifth of the library was added after this comparison: most of its magnets, ordered alloys and semimetals, every crystal of over 24 atoms, and those with Pr, Nd or a noble gas.", "properties": {"work of separation": {"bar": "missed, with an error in a change of 1.18 J/m², against a bar of 0.45 and 1.44 for predicting no change", "least_change_taken_as_resolved": "1.45 J/m²"}, "contact potential": {"bar": "missed, with an error in a change of 0.41 eV, against a bar of 0.30 and 0.82 for predicting no change", "least_change_taken_as_resolved": "0.45 eV"}}}, "warnings": ["r²SCAN often makes a magnetic metal's moments too large, as it may FeB's.", "The 4f electrons of Nd are held in the core, as for a trivalent atom, by pslibrary's PAW files with an added f projector that was set by agreement with VASP.", "Nothing tests how far the two crystals would react in time, or whether this interface could be grown. Other faces, endings or oxygen contents can give very different values."], "substrate": {"formula": "FeB", "space_group": "Pnma", "lattice_lengths_A": [5.477, 2.916, 4.067], "face": "(110)", "cells_in_the_ending": 1, "outer_planes_before_relaxing": "Fe, B₂ at 0.5 Å, Fe at 0.9 Å, Fe at 1.3 Å", "on_the_relaxed_bare_face": "each element's outermost atom lies at a depth of 0.0 Å for Fe and 0.2 Å for B", "bare_work_function_eV": 4.84}, "film": {"formula": "NdSe", "space_group": "Fm-3m", "lattice_lengths_A": [5.956, 5.956, 5.956], "face": "(100)", "cells_in_the_ending": 1, "outer_planes_before_relaxing": "NdSe, NdSe at 3.0 Å", "on_the_relaxed_bare_face": "each element's outermost atom lies at a depth of 0.0 Å for Se and 0.6 Å for Nd", "note": "The lattice lengths are the unstrained crystal's, and the bare levels the strained film's.", "bare_work_function_eV": 2.96}, "fit": "3 cells of NdSe(100) on 2 of FeB(110), with [011] along [001], in 50.5 Å² and 96 atoms; the film is strained by −1.8% and −3.4% in the plane and +0.7% along its normal", "values": {"work_of_separation_J_per_m2": 2.42, "shortest_distance_across_A": 2.57, "contact_potential_eV": -1.88}, "standard_errors": {}, "definitions": {"work_of_separation_J_per_m2": "The energy to part the interface into two relaxed slabs, with the film still strained.", "shortest_distance_across_A": "The shortest distance between an atom of the substrate and one of the film.", "contact_potential_eV": "The film's work function less the substrate's, on the bare faces that join."}, "search": ["the learned potential PET-MAD, with D3's dispersion, relaxed 32 placings of 2 pairs of endings, and has a work of separation of 2.67 J/m² for this one", "FeB ends, before relaxing and in one cell of its face, in Fe, B₂ at 0.5 Å, Fe at 0.9 Å, Fe at 1.3 Å", "NdSe ends, before relaxing and in one cell of its face, in NdSe, NdSe at 3.0 Å", "the potential has no spin, and was given Cr in place of Fe and La in place of Nd", "in the search, magnetic FeB kept its bulk's structure throughout"], "other_endings": ["in the same DFT with FeB ending in B, Fe at 0.4 Å, Fe at 0.7 Å, B₂ at 1.2 Å (the cut goes through a plane of B₂, and leaves it partly filled, with B), which ranks 0.42 J/m² behind: contact potential −2.02 eV and work of separation 2.22 J/m², with a bare work function of 4.97 eV for FeB and Nd–B nearest across (its joined cell's furthest atom, of Nd, moved 1.14 Å)"], "bonding": "shortest distance across 2.57 Å (Nd–B, the film's atom first); contacts within 1.17 times their covalent radii and 0.7 Å of both atoms' shortest: Nd–B 15.8 per nm² at 2.57–3.27 Å, Se–Fe 4.0 per nm² at 2.81–2.86 Å, Nd–Fe 11.9 per nm² at 2.89–3.22 Å", "magnetism": ["bulk FeB is ferromagnetic, with 2.2 µB on Fe and 2.0 µB for each formula unit, which came lowest from 10 collinear starts in VASP's r²SCAN before it was relaxed, by 5 meV for each magnetic atom; longer and non-collinear orders weren't tried, and the real crystal's may differ", "in our DFT code's spheres, which differ from VASP's, its magnetic atoms nearest the interface have 1.9 to 2.4 µB on Fe, against 2.2 to 2.5 µB on Fe at the bare face; inside the slab they have 2.1 µB on Fe", "with spins started as in the bulk, the joined cell has 75.1 µB, and its parts 77.3"], "moments_of_the_structures_atoms_bohr_magnetons": [2.76, -0.12, -0.15, 2.27, 2.33, -0.05, -0.06, 2.2, 2.16, -0.07, -0.06, 2.09, 2.11, -0.05, -0.05, 2.12, 2.14, -0.05, -0.05, 2.12, 2.07, -0.06, -0.05, 2.13, 2.14, -0.06, -0.06, 2.13, 2.23, -0.06, -0.06, 2.41, 1.94, -0.08, -0.05, 2.39, 2.76, -0.12, -0.15, 2.27, 2.33, -0.05, -0.06, 2.21, 2.17, -0.07, -0.06, 2.08, 2.1, -0.05, -0.05, 2.13, 2.11, -0.05, -0.05, 2.11, 2.09, -0.06, -0.05, 2.09, 2.15, -0.05, -0.06, 2.02, 2.21, -0.06, -0.06, 1.82, 1.86, -0.09, -0.06, 1.93, -0.0, -0.0, -0.0, -0.0, -0.0, -0.0, -0.05, -0.01, -0.0, 0.0, 0.0, -0.0, 0.01, -0.0, -0.02, 0.01, 0.0, 0.0, -0.0, 0.0, 0.01, -0.0, -0.01, 0.02], "structure": {"cell_A": [[4.067, 0.0, 0.0], [0.0, 12.41, 0.0], [0.0, 0.0, 38.4]], "symbols": "Fe B B Fe Fe B B Fe Fe B B Fe Fe B B Fe Fe B B Fe Fe B B Fe Fe B B Fe Fe B B Fe Fe B B Fe Fe B B Fe Fe B B Fe Fe B B Fe Fe B B Fe Fe B B Fe Fe B B Fe Fe B B Fe Fe B B Fe Fe B B Fe Nd Se Nd Se Nd Se Nd Se Nd Se Nd Se Nd Se Nd Se Nd Se Nd Se Nd Se Nd Se", "substrate_atoms": 72, "positions_from_the_learned_potential_A": [[0.48, 1.25, 7.63], [2.5, 0.55, 8.0], [0.47, 3.31, 8.18], [2.52, 2.62, 8.55], [1.55, 5.03, 8.92], [3.6, 4.34, 9.29], [1.57, 0.89, 9.47], [3.58, 0.2, 9.84], [0.48, 2.62, 10.2], [2.5, 1.92, 10.57], [0.47, 4.68, 10.76], [2.52, 3.99, 11.13], [1.55, 0.2, 11.49], [3.6, 5.71, 11.86], [1.57, 2.26, 12.04], [3.58, 1.57, 12.41], [0.48, 3.99, 12.78], [2.5, 3.29, 13.15], [0.47, 6.05, 13.33], [2.52, 5.36, 13.7], [1.55, 1.57, 14.07], [3.6, 0.88, 14.43], [1.57, 3.63, 14.62], [3.58, 2.94, 14.99], [0.48, 5.36, 15.35], [2.5, 4.66, 15.72], [0.47, 1.22, 15.9], [2.52, 0.52, 16.27], [1.55, 2.94, 16.64], [3.6, 2.25, 17.01], [1.57, 5.0, 17.19], [3.58, 4.31, 17.56], [0.48, 0.52, 17.93], [2.5, 6.03, 18.29], [0.47, 2.59, 18.48], [2.52, 1.89, 18.85], [0.48, 7.45, 7.63], [2.5, 6.76, 8.0], [0.47, 9.52, 8.18], [2.52, 8.82, 8.55], [1.55, 11.24, 8.92], [3.6, 10.55, 9.29], [1.57, 7.1, 9.47], [3.58, 6.41, 9.84], [0.48, 8.82, 10.2], [2.5, 8.13, 10.57], [0.47, 10.89, 10.76], [2.52, 10.19, 11.13], [1.55, 6.4, 11.49], [3.6, 11.92, 11.86], [1.57, 8.47, 12.04], [3.58, 7.78, 12.41], [0.48, 10.19, 12.78], [2.5, 9.5, 13.15], [0.47, 12.26, 13.33], [2.52, 11.56, 13.7], [1.55, 7.77, 14.07], [3.6, 7.08, 14.43], [1.57, 9.84, 14.62], [3.58, 9.15, 14.99], [0.48, 11.56, 15.35], [2.5, 10.87, 15.72], [0.47, 7.42, 15.9], [2.52, 6.73, 16.27], [1.55, 9.14, 16.64], [3.6, 8.45, 17.01], [1.57, 11.21, 17.19], [3.58, 10.52, 17.56], [0.48, 6.73, 17.93], [2.5, 12.24, 18.29], [0.47, 8.79, 18.48], [2.52, 8.1, 18.85], [2.56, 4.88, 30.41], [0.53, 6.95, 30.77], [0.53, 6.94, 27.52], [2.56, 4.88, 27.48], [2.56, 4.88, 24.55], [0.53, 6.96, 24.37], [0.51, 6.89, 20.88], [2.54, 4.9, 21.66], [2.56, 0.74, 30.41], [0.53, 2.81, 30.77], [0.53, 2.81, 27.52], [2.56, 0.74, 27.48], [2.56, 0.72, 24.39], [0.53, 2.8, 24.39], [0.51, 2.85, 21.08], [2.58, 0.74, 21.3], [2.56, 9.02, 30.41], [0.53, 11.08, 30.77], [0.53, 11.08, 27.52], [2.56, 9.01, 27.48], [2.56, 9.02, 24.39], [0.53, 11.08, 24.34], [0.66, 11.01, 20.23], [2.59, 9.01, 21.3]], "relaxed_positions_A": [[0.48, 1.25, 7.63], [2.5, 0.55, 8.0], [0.47, 3.31, 8.18], [2.52, 2.62, 8.55], [1.55, 5.03, 8.92], [3.6, 4.34, 9.29], [1.57, 0.89, 9.47], [3.58, 0.2, 9.84], [0.48, 2.62, 10.2], [2.5, 1.92, 10.57], [0.47, 4.68, 10.76], [2.52, 3.99, 11.13], [1.55, 0.2, 11.49], [3.6, 5.71, 11.86], [1.57, 2.26, 12.04], [3.58, 1.57, 12.41], [0.48, 3.99, 12.78], [2.5, 3.29, 13.15], [0.47, 6.05, 13.33], [2.52, 5.36, 13.7], [1.54, 1.58, 14.06], [3.59, 0.89, 14.43], [1.57, 3.65, 14.63], [3.57, 2.96, 15.01], [0.5, 5.35, 15.39], [2.49, 4.68, 15.78], [0.47, 1.24, 15.9], [2.5, 0.52, 16.24], [1.55, 2.95, 16.69], [3.59, 2.25, 17.06], [1.63, 5.01, 17.37], [3.64, 4.33, 17.58], [0.51, 0.48, 17.82], [2.56, 6.13, 18.33], [0.46, 2.48, 18.51], [2.48, 1.67, 18.77], [0.48, 7.45, 7.63], [2.5, 6.76, 8.0], [0.47, 9.52, 8.18], [2.52, 8.82, 8.55], [1.55, 11.24, 8.92], [3.6, 10.55, 9.29], [1.57, 7.1, 9.47], [3.58, 6.41, 9.84], [0.48, 8.82, 10.2], [2.5, 8.13, 10.57], [0.47, 10.89, 10.76], [2.52, 10.19, 11.13], [1.55, 6.4, 11.49], [3.6, 11.92, 11.86], [1.57, 8.47, 12.04], [3.58, 7.78, 12.41], [0.48, 10.19, 12.78], [2.5, 9.5, 13.15], [0.47, 12.26, 13.33], [2.52, 11.56, 13.7], [1.53, 7.78, 14.05], [3.59, 7.08, 14.42], [1.55, 9.85, 14.6], [3.56, 9.14, 14.99], [0.48, 11.56, 15.35], [2.47, 10.86, 15.73], [0.45, 7.41, 15.89], [2.5, 6.76, 16.21], [1.52, 9.12, 16.63], [3.59, 8.44, 17.02], [1.55, 11.15, 17.28], [3.56, 10.49, 17.44], [0.5, 6.71, 17.85], [2.6, 12.13, 18.27], [0.45, 8.75, 18.49], [2.49, 8.14, 18.68], [2.57, 4.88, 30.25], [0.54, 6.95, 30.61], [0.54, 6.94, 27.36], [2.57, 4.88, 27.32], [2.56, 4.88, 24.39], [0.53, 6.95, 24.28], [0.51, 6.99, 20.73], [2.54, 4.91, 21.49], [2.57, 0.75, 30.25], [0.54, 2.81, 30.61], [0.54, 2.81, 27.36], [2.57, 0.74, 27.32], [2.56, 0.73, 24.34], [0.53, 2.8, 24.29], [0.51, 2.8, 21.06], [2.58, 0.66, 21.39], [2.57, 9.02, 30.25], [0.54, 11.09, 30.61], [0.54, 11.08, 27.36], [2.57, 9.01, 27.32], [2.57, 9.02, 24.32], [0.53, 11.08, 24.33], [0.64, 11.01, 20.11], [2.6, 9.08, 21.38]], "largest_force_eV_per_A": 0.068}, "run_times": ["structure search with the learned potential PET-MAD and D3 (96 atoms): 138 s on 16 vCPUs (AMD EPYC).", "r²SCAN+rVV10 relaxation of a slab in our DFT code, 5 runs (24 to 96 atoms): 51 to 838 s each on 16 vCPUs (AMD EPYC, Intel Xeon).", "r²SCAN+rVV10 single point of a slab in our DFT code, 2 runs (96 atoms): 214 to 328 s each on 60 vCPUs (AMD EPYC, Intel Xeon).", "r²SCAN+rVV10 single point of a slab in our DFT code, 3 runs (24 to 72 atoms): 63 to 375 s each on 16 vCPUs (AMD EPYC, Intel Xeon)."]}